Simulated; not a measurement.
{"formula": "Rb2Ge2S5", "space_group": "C2/c", "property": "relaxed structure and formation energy", "method": {"name": "r²SCAN+rVV10", "program": "dft", "known_error": "On compounds with a large volume per atom in our tests, it missed measured formation enthalpies by 0.06 eV per atom and volumes by 1.7% on average. Its competing phases and elements may have used any of our builds. Put on one zero, their energies agreed within 0.13 meV per atom in nine of ten, but about one magnetic run in fifty ended in another state."}, "notes": ["A learned potential took the relaxation's first steps, and DFT finished it. No distortion of lower symmetry was looked for, except any that an order of spins or orbitals brings, so the crystal may be unstable against one.", "The hull is built from a list of measured and predicted phases of these elements, in the same method. Most of those were relaxed by a learned potential and then loosely by DFT, which in a few left the potential's cell as it was.", "A label such as Rb1 counts that element's sites, in the structure's order.", "The formation energy is relative to bcc Rb, diamond Ge and orthorhombic S₈.", "Our list of phases has no other structure of this formula, so none was compared.", "The gap in r²SCAN+rVV10 is typically 20 to 30% too narrow, by our tests."], "values": {"formation_energy_eV_per_atom": -0.922, "energy_above_hull_meV_per_atom": 0, "cohesive_energy_eV_per_atom": 3.72, "band_gap_eV": 2.88, "gap_is_direct": true, "least_direct_gap_eV": 2.88, "density_g_per_cm3": 3.09, "volume_Å3_per_atom": 28.41, "magnetic_order": "none", "dimensions_of_bonding": 3, "is_polar": false, "nearest_neighbours_Å": {"Ge–S": 2.12, "Rb–S": 3.26}, "neighbours": {"Rb1 and Rb2": "9 S at 3.26 to 4.01 Å and 1 Ge at 3.78 to 3.84 Å", "Ge1 and Ge2": "4 S at 2.12 to 2.26 Å [GeS₄ tetrahedron, angles 105 to 113°]", "S1": "2 Ge at 2.25 Å (109° apart) and 2 Rb at 3.59 Å", "S2": "2 Ge at 2.25 Å (106° apart) and 4 Rb (2 at 3.54 and 2 at 3.87 Å)", "S3": "2 Ge at 2.25 Å (111° apart) and 3 Rb (1 at 3.30, 1 at 3.53 and 1 at 3.57 Å)", "S4": "1 Ge at 2.12 Å and 5 Rb (3 at 3.26 to 3.35 and 2 at 3.83 Å)", "S5": "2 Ge at 2.23 and 2.26 Å (108° apart) and 3 Rb (1 at 3.53, 1 at 3.65 and 1 at 4.01 Å)", "S6": "1 Ge at 2.12 Å and 4 Rb at 3.30 to 3.63 Å"}, "shortest_distances_of_other_pairs_Å": {"Ge–Ge": 3.59}, "lowest_mixture_of_other_formulas": [{"formula": "Rb2GeS3", "space_group": "C2/m", "share_of_atoms": 0.667, "formation_energy_eV_per_atom": -1.125, "structure_is_from": "the Materials Project"}, {"formula": "GeS2", "space_group": "I-42d", "share_of_atoms": 0.333, "formation_energy_eV_per_atom": -0.399, "structure_is_from": "the Materials Project"}], "energy_above_that_mixture_meV_per_atom": -39}, "measured": ["Measured on Rb4Ge4S10 (monoclinic): density 3.11 g/cm³ (calculated from lattice parameters, X-ray)."], "structure": {"cell": {"a": 15.315, "b": 15.375, "c": 9.082, "beta": 106.94}, "sites": [["Rb", "8f", 0.1345, 0.0716, 0.1314], ["Rb", "8f", 0.1555, 0.3646, 0.3801], ["Ge", "8f", 0.0673, 0.2035, 0.6177], ["Ge", "8f", 0.1074, 0.3733, 0.9065], ["S", "4e", 0, 0.542, 0.25], ["S", "4e", 0, 0.8847, 0.25], ["S", "8f", 0.0422, 0.2847, 0.0414], ["S", "8f", 0.1201, 0.1261, 0.4703], ["S", "8f", 0.1753, 0.2876, 0.7691], ["S", "8f", 0.2092, 0.4483, 0.0632]], "relaxed_in": "r²SCAN+rVV10", "before_relaxation": {"source": "a calculated one from the Materials Project", "space_group": "C2/c", "cell": {"a": 15.574, "b": 15.619, "c": 9.163, "beta": 104.71}, "sites": [["Rb", "8f", 0.1331, 0.0756, 0.1259], ["Rb", "8f", 0.1566, 0.3669, 0.3729], ["Ge", "8f", 0.0668, 0.2031, 0.6142], ["Ge", "8f", 0.1034, 0.3703, 0.9], ["S", "4e", 0, 0.5466, 0.25], ["S", "4e", 0, 0.8827, 0.25], ["S", "8f", 0.0387, 0.2836, 0.0387], ["S", "8f", 0.122, 0.1246, 0.4724], ["S", "8f", 0.1703, 0.2864, 0.7595], ["S", "8f", 0.2017, 0.4449, 0.0481]]}}, "notes_on_the_results": {"notes": ["Through its 4 S, each Ge shares corners with 3 Ge (Ge–S–Ge 106 to 111°). That count leaves out Rb.", "The relaxed crystal is itself among the listed phases, one from the Materials Project, and the Materials Project or the COD lists a sample in its space group.", "No moments survive from a start with parallel spins.", "The band gap is direct, at Γ. The valence bands are as high at a point near k = (0.11, 0.07, −0.47), to within 0.01 eV. Here k is in the reciprocal axes of the conventional cell."]}, "run_times": {"relaxation_and_ground_state": ["The learned potential PET-MAD, first guess at the structure, which DFT may not use (36 atoms): 15 s on 4 vCPUs (Intel Xeon).", "r²SCAN+rVV10 single point, 2 runs (36 atoms): 63 s (12 k-points, spin-polarised) and 65 s (48 k-points) on 4 vCPUs (Intel Xeon 6975P-C).", "r²SCAN+rVV10 relaxation (36 atoms, 12 k-points, 6 steps): 57 s on 4 vCPUs (Intel Xeon 6975P-C).", "r²SCAN+rVV10 single point with band energies (36 atoms, 12 k-points, bands at 46 k-points): 1.7 min on 16 vCPUs (AMD EPYC).", "r²SCAN+rVV10 single point with band energies, 3 runs (36 atoms, 12 k-points): from 29 s to 69 s (both of those: bands at 10 k-points) on 4 vCPUs, summing to 2.1 min.", "Together these used 50 vCPU-minutes."]}}